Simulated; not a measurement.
{"material": "amorphous Ta₀.₇Dy₀.₃O₂.₂ on 4H-SiC", "family": "amorphous insulators on GaN and silicon carbide", "design": {"channel": "4H-SiC", "host": "Ta", "guest": "Dy", "share": 0.3, "nitrogen": 0}, "what": "one periodic stack of amorphous Ta₀.₇Dy₀.₃O₂.₂ and 4H-SiC(0001), with two interfaces", "formula": "Dy9Ta21C120H24O78Si120", "method": "Quenched from the melt with the learned potential PET-MAD, and partly relaxed in r²SCAN (our DFT code) with the channel's inner planes held. The barriers use this stack's line-up, HSE06 edges for the channel, and dielectric-dependent PBE0 edges for the vibrating glass. The channel is two mirrored halves, whose backs are capped with hydrogen and face each other across a gap.", "check_against_measurements": {"summary": "Barriers for holes were compared with 18 photoemission values from three groups, mostly of simple oxides on GaN. A change of insulator within one group's values was 0.63 eV off, against 1.03 eV for predicting no change, but among the metal oxides alone it was hardly better than predicting no change. Barriers for electrons failed the same check (1.6 eV off, no better than no change), and oxynitrides, the interface's own dipole and the other properties are unchecked.", "properties": {"barrier for holes": {"bar": "missed, with an error in a change of 0.63 eV, where 0.5 was allowed and predicting no change gives 1.03", "least_change_taken_as_resolved": "0.65 eV"}}, "failed": {"barrier for electrons": "an error in a change of 1.63 eV, against a bar of 0.50 and 1.60 for predicting no change"}}, "known_limit": "Against 12 measured cases on GaN and SiC, ten of this method's conduction edges were within about 0.8 eV, as often high as low. MgO's was about 3 eV too low, and that of an oxide of Al and Ti 1.5 eV too high. So a change in the barrier for electrons between insulators was no better than predicting none. Where our DFT code holds a lanthanide's 4f shell in the core, it uses pslibrary's PAW files with an added f projector. That projector was set by agreement with VASP, so a repeat in VASP isn't wholly independent.", "caveats": ["The learned potential treated Dy as Y. DFT has Dy with its 4f shell in the core, so the edges leave out any 4f levels.", "By our own rule, a cell is partly crystallised if its cations' strongest Bragg peak is over half a perfect crystal's. Glassy ones have 0.15 to 0.4 of it, and some lie between.", "The hybrid's gaps of these glasses can miss those of real films by about 2 eV either way. Silica's is 9.9 eV against a measured 8.9 (Afanas'ev and Stesmans, 2000), and MgO's barriers on GaN are 2.3 eV for holes and 0.1 for electrons, against a measured 1.2 and 2.8 (Supardan and colleagues, 2019)."], "quench_ps": 13.8, "partly_crystallised": false, "strongest_bragg_peak_of_the_cations": 0.329, "barriers_ev": {"electrons": 0.528, "holes": 2.171}, "r2scan_gap_at_one_k_point_ev": 2.599, "largest_force_left_ev_angstrom": 0.133, "structure_from_learned_potential": {"lattice_angstrom": [[9.228, 5.328, 0.0], [-9.228, 5.328, 0.0], [0.0, 0.0, 45.335]], "sites_fractional": [["Si", 0.9966, 0.4966, 0.6052], ["Si", 0.1669, 0.8379, 0.6059], ["Si", 0.997, 0.0009, 0.6034], ["Si", 0.1652, 0.333, 0.6045], ["Si", 0.3349, 0.6644, 0.6058], ["Si", 0.3332, 0.1678, 0.604], ["Si", 0.497, 0.493, 0.6043], ["Si", 0.6603, 0.8293, 0.6066], ["Si", 0.4985, 0.9992, 0.6031], ["Si", 0.6658, 0.3308, 0.602], ["Si", 0.8325, 0.6641, 0.6044], ["Si", 0.8279, 0.1647, 0.605], ["C", 0.1659, 0.6672, 0.5932], ["C", 0.3316, 1.0, 0.5905], ["C", 0.1655, 0.1658, 0.5902], ["C", 0.3331, 0.4986, 0.5906], ["C", 0.4977, 0.8316, 0.5907], ["C", 0.499, 0.3304, 0.5896], ["C", 0.6646, 0.6642, 0.5919], ["C", 0.8285, 0.9973, 0.5917], ["C", 0.6649, 0.1646, 0.5893], ["C", 0.833, 0.499, 0.5899], ["C", 0.9985, 0.8331, 0.5912], ["C", 0.9969, 0.3313, 0.5908], ["Si", 0.1667, 0.6669, 0.55], ["Si", 0.3327, 0.9998, 0.5489], ["Si", 0.1665, 0.1667, 0.5488], ["Si", 0.3334, 0.5, 0.5491], ["Si", 0.4996, 0.8327, 0.5492], ["Si", 0.4995, 0.3327, 0.5484], ["Si", 0.6661, 0.6664, 0.5496], ["Si", 0.8321, 0.9994, 0.5495], ["Si", 0.6667, 0.1663, 0.5484], ["Si", 0.8335, 0.4999, 0.5487], ["Si", 0.9998, 0.8332, 0.5492], ["Si", 0.9992, 0.333, 0.5492], ["C", 0.1667, 0.5, 0.5352], ["C", 0.3333, 0.8333, 0.5352], ["C", 0.1667, 1.0, 0.5352], ["C", 0.3333, 0.3333, 0.5352], ["C", 0.5, 0.6667, 0.5352], ["C", 0.5, 0.1667, 0.5352], ["C", 0.6667, 0.5, 0.5352], ["C", 0.8333, 0.8333, 0.5352], ["C", 0.6667, 1.0, 0.5352], ["C", 0.8333, 0.3333, 0.5352], ["C", 0.0, 0.6667, 0.5352], ["C", 0.0, 0.1667, 0.5352], ["Si", 0.1667, 0.5, 0.4934], ["Si", 0.3333, 0.8333, 0.4934], ["Si", 0.1667, 1.0, 0.4934], ["Si", 0.3333, 0.3333, 0.4934], ["Si", 0.5, 0.6667, 0.4934], ["Si", 0.5, 0.1667, 0.4934], ["Si", 0.6667, 0.5, 0.4934], ["Si", 0.8333, 0.8333, 0.4934], ["Si", 0.6667, 1.0, 0.4934], ["Si", 0.8333, 0.3333, 0.4934], ["Si", 0.0, 0.6667, 0.4934], ["Si", 0.0, 0.1667, 0.4934], ["C", 0.1667, 0.6667, 0.4795], ["C", 0.3333, 0.0, 0.4795], ["C", 0.1667, 0.1667, 0.4795], ["C", 0.3333, 0.5, 0.4795], ["C", 0.5, 0.8333, 0.4795], ["C", 0.5, 0.3333, 0.4795], ["C", 0.6667, 0.6667, 0.4795], ["C", 0.8333, 0.0, 0.4795], ["C", 0.6667, 0.1667, 0.4795], ["C", 0.8333, 0.5, 0.4795], ["C", 0.0, 0.8333, 0.4795], ["C", 0.0, 0.3333, 0.4795], ["Si", 0.1667, 0.6667, 0.4378], ["Si", 0.3333, 0.0, 0.4378], ["Si", 0.1667, 0.1667, 0.4378], ["Si", 0.3333, 0.5, 0.4378], ["Si", 0.5, 0.8333, 0.4378], ["Si", 0.5, 0.3333, 0.4378], ["Si", 0.6667, 0.6667, 0.4378], ["Si", 0.8333, 0.0, 0.4378], ["Si", 0.6667, 0.1667, 0.4378], ["Si", 0.8333, 0.5, 0.4378], ["Si", 0.0, 0.8333, 0.4378], ["Si", 0.0, 0.3333, 0.4378], ["C", 1.0, 0.5, 0.4241], ["C", 0.1667, 0.8333, 0.4241], ["C", 0.0, 0.0, 0.4241], ["C", 0.1667, 0.3333, 0.4241], ["C", 0.3333, 0.6667, 0.4241], ["C", 0.3333, 0.1667, 0.4241], ["C", 0.5, 0.5, 0.4241], ["C", 0.6667, 0.8333, 0.4241], ["C", 0.5, 1.0, 0.4241], ["C", 0.6667, 0.3333, 0.4241], ["C", 0.8333, 0.6667, 0.4241], ["C", 0.8333, 0.1667, 0.4241], ["Si", 1.0, 0.5, 0.3823], ["Si", 0.1667, 0.8333, 0.3823], ["Si", 0.0, 0.0, 0.3823], ["Si", 0.1667, 0.3333, 0.3823], ["Si", 0.3333, 0.6667, 0.3823], ["Si", 0.3333, 0.1667, 0.3823], ["Si", 0.5, 0.5, 0.3823], ["Si", 0.6667, 0.8333, 0.3823], ["Si", 0.5, 1.0, 0.3823], ["Si", 0.6667, 0.3333, 0.3823], ["Si", 0.8333, 0.6667, 0.3823], ["Si", 0.8333, 0.1667, 0.3823], ["C", 0.1667, 0.6667, 0.3684], ["C", 0.3333, 0.0, 0.3684], ["C", 0.1667, 0.1667, 0.3684], ["C", 0.3333, 0.5, 0.3684], ["C", 0.5, 0.8333, 0.3684], ["C", 0.5, 0.3333, 0.3684], ["C", 0.6667, 0.6667, 0.3684], ["C", 0.8333, 0.0, 0.3684], ["C", 0.6667, 0.1667, 0.3684], ["C", 0.8333, 0.5, 0.3684], ["C", 0.0, 0.8333, 0.3684], ["C", 0.0, 0.3333, 0.3684], ["H", 0.1667, 0.6667, 0.3448], ["H", 0.3333, 0.0, 0.3448], ["H", 0.1667, 0.1667, 0.3448], ["H", 0.3333, 0.5, 0.3448], ["H", 0.5, 0.8333, 0.3448], ["H", 0.5, 0.3333, 0.3448], ["H", 0.6667, 0.6667, 0.3448], ["H", 0.8333, 0.0, 0.3448], ["H", 0.6667, 0.1667, 0.3448], ["H", 0.8333, 0.5, 0.3448], ["H", 0.0, 0.8333, 0.3448], ["H", 0.0, 0.3333, 0.3448], ["Si", 0.0031, 0.505, 0.0021], ["Si", 0.1675, 0.836, 0.9985], ["Si", 0.0017, 0.001, 0.9992], ["Si", 0.1688, 0.3404, 0.0008], ["Si", 0.3393, 0.6698, 0.9992], ["Si", 0.3385, 0.1688, 1.0], ["Si", 0.4964, 0.5005, 0.9999], ["Si", 0.671, 0.8384, 0.9996], ["Si", 0.5034, 0.0051, 0.0001], ["Si", 0.6676, 0.335, 0.0024], ["Si", 0.832, 0.6686, 0.9991], ["Si", 0.8358, 0.1742, 0.0002], ["C", 0.1717, 0.6711, 0.0131], ["C", 0.3348, 0.0015, 0.0136], ["C", 0.1698, 0.1703, 0.0123], ["C", 0.3337, 0.5035, 0.0148], ["C", 0.5025, 0.8375, 0.0132], ["C", 0.5014, 0.3361, 0.0141], ["C", 0.6654, 0.6679, 0.0132], ["C", 0.8376, 0.0062, 0.0133], ["C", 0.6685, 0.1691, 0.0148], ["C", 0.8341, 0.5029, 0.0143], ["C", 0.0003, 0.8348, 0.0135], ["C", 0.002, 0.3373, 0.0148], ["Si", 0.1681, 0.6679, 0.0552], ["Si", 0.3333, 0.9999, 0.0553], ["Si", 0.1672, 0.167, 0.055], ["Si", 0.3334, 0.5009, 0.0558], ["Si", 0.5001, 0.8339, 0.0551], ["Si", 0.5, 0.3338, 0.0557], ["Si", 0.6665, 0.6669, 0.055], ["Si", 0.8341, 0.0009, 0.0551], ["Si", 0.6669, 0.1666, 0.056], ["Si", 0.8333, 0.5009, 0.0558], ["Si", 0.9999, 0.8336, 0.0551], ["Si", 0.0004, 0.3338, 0.056], ["C", 0.1667, 0.5, 0.0693], ["C", 0.3333, 0.8333, 0.0693], ["C", 0.1667, 1.0, 0.0693], ["C", 0.3333, 0.3333, 0.0693], ["C", 0.5, 0.6667, 0.0693], ["C", 0.5, 0.1667, 0.0693], ["C", 0.6667, 0.5, 0.0693], ["C", 0.8333, 0.8333, 0.0693], ["C", 0.6667, 1.0, 0.0693], ["C", 0.8333, 0.3333, 0.0693], ["C", 0.0, 0.6667, 0.0693], ["C", 0.0, 0.1667, 0.0693], ["Si", 0.1667, 0.5, 0.1111], ["Si", 0.3333, 0.8333, 0.1111], ["Si", 0.1667, 1.0, 0.1111], ["Si", 0.3333, 0.3333, 0.1111], ["Si", 0.5, 0.6667, 0.1111], ["Si", 0.5, 0.1667, 0.1111], ["Si", 0.6667, 0.5, 0.1111], ["Si", 0.8333, 0.8333, 0.1111], ["Si", 0.6667, 1.0, 0.1111], ["Si", 0.8333, 0.3333, 0.1111], ["Si", 0.0, 0.6667, 0.1111], ["Si", 0.0, 0.1667, 0.1111], ["C", 0.1667, 0.6667, 0.125], ["C", 0.3333, 0.0, 0.125], ["C", 0.1667, 0.1667, 0.125], ["C", 0.3333, 0.5, 0.125], ["C", 0.5, 0.8333, 0.125], ["C", 0.5, 0.3333, 0.125], ["C", 0.6667, 0.6667, 0.125], ["C", 0.8333, 0.0, 0.125], ["C", 0.6667, 0.1667, 0.125], ["C", 0.8333, 0.5, 0.125], ["C", 0.0, 0.8333, 0.125], ["C", 0.0, 0.3333, 0.125], ["Si", 0.1667, 0.6667, 0.1666], ["Si", 0.3333, 0.0, 0.1666], ["Si", 0.1667, 0.1667, 0.1666], ["Si", 0.3333, 0.5, 0.1666], ["Si", 0.5, 0.8333, 0.1666], ["Si", 0.5, 0.3333, 0.1666], ["Si", 0.6667, 0.6667, 0.1666], ["Si", 0.8333, 0.0, 0.1666], ["Si", 0.6667, 0.1667, 0.1666], ["Si", 0.8333, 0.5, 0.1666], ["Si", 0.0, 0.8333, 0.1666], ["Si", 0.0, 0.3333, 0.1666], ["C", 1.0, 0.5, 0.1804], ["C", 0.1667, 0.8333, 0.1804], ["C", 0.0, 0.0, 0.1804], ["C", 0.1667, 0.3333, 0.1804], ["C", 0.3333, 0.6667, 0.1804], ["C", 0.3333, 0.1667, 0.1804], ["C", 0.5, 0.5, 0.1804], ["C", 0.6667, 0.8333, 0.1804], ["C", 0.5, 1.0, 0.1804], ["C", 0.6667, 0.3333, 0.1804], ["C", 0.8333, 0.6667, 0.1804], ["C", 0.8333, 0.1667, 0.1804], ["Si", 1.0, 0.5, 0.2222], ["Si", 0.1667, 0.8333, 0.2222], ["Si", 0.0, 0.0, 0.2222], ["Si", 0.1667, 0.3333, 0.2222], ["Si", 0.3333, 0.6667, 0.2222], ["Si", 0.3333, 0.1667, 0.2222], ["Si", 0.5, 0.5, 0.2222], ["Si", 0.6667, 0.8333, 0.2222], ["Si", 0.5, 1.0, 0.2222], ["Si", 0.6667, 0.3333, 0.2222], ["Si", 0.8333, 0.6667, 0.2222], ["Si", 0.8333, 0.1667, 0.2222], ["C", 0.1667, 0.6667, 0.2361], ["C", 0.3333, 0.0, 0.2361], ["C", 0.1667, 0.1667, 0.2361], ["C", 0.3333, 0.5, 0.2361], ["C", 0.5, 0.8333, 0.2361], ["C", 0.5, 0.3333, 0.2361], ["C", 0.6667, 0.6667, 0.2361], ["C", 0.8333, 0.0, 0.2361], ["C", 0.6667, 0.1667, 0.2361], ["C", 0.8333, 0.5, 0.2361], ["C", 0.0, 0.8333, 0.2361], ["C", 0.0, 0.3333, 0.2361], ["H", 0.1667, 0.6667, 0.2597], ["H", 0.3333, 0.0, 0.2597], ["H", 0.1667, 0.1667, 0.2597], ["H", 0.3333, 0.5, 0.2597], ["H", 0.5, 0.8333, 0.2597], ["H", 0.5, 0.3333, 0.2597], ["H", 0.6667, 0.6667, 0.2597], ["H", 0.8333, 0.0, 0.2597], ["H", 0.6667, 0.1667, 0.2597], ["H", 0.8333, 0.5, 0.2597], ["H", 0.0, 0.8333, 0.2597], ["H", 0.0, 0.3333, 0.2597], ["O", 0.6547, 0.4829, 0.686], ["O", 0.3551, 0.6631, 0.9626], ["O", 0.8543, 0.3509, 0.7479], ["Ta", 0.4887, 0.7048, 0.6734], ["O", 0.4651, 0.413, 0.7903], ["O", 0.8395, 0.6476, 0.6404], ["O", 0.0523, 0.9233, 0.6985], ["O", 0.3641, 0.1685, 0.9639], ["O", 0.103, 0.4453, 0.7112], ["O", 0.5953, 0.5133, 0.8647], ["O", 0.9567, 0.3431, 0.9134], ["Ta", 0.013, 0.5141, 0.7347], ["O", 0.9406, 0.5864, 0.699], ["O", 0.9476, 0.1236, 0.7079], ["Ta", 0.3105, 0.9358, 0.88], ["O", 0.2547, 0.4667, 0.8106], ["Dy", 0.0522, 0.246, 0.8185], ["Ta", 0.3263, 0.4937, 0.9359], ["O", 0.3305, 0.172, 0.6405], ["O", 0.3999, 0.3292, 0.7267], ["O", 0.8029, 0.3167, 0.6844], ["O", 0.4142, 0.5124, 0.6889], ["Ta", 0.5657, 0.9337, 0.8284], ["O", 0.8549, 0.5395, 0.9141], ["Ta", 0.1481, 0.0142, 0.6645], ["Ta", 0.8193, 0.4926, 0.6664], ["O", 0.1354, 0.7901, 0.895], ["O", 0.2398, 0.3057, 0.9139], ["O", 0.8756, 0.2839, 0.8039], ["Ta", 0.6532, 0.5518, 0.9025], ["O", 0.9908, 0.5013, 0.9657], ["O", 0.622, 0.0858, 0.8591], ["Ta", 0.7887, 0.2069, 0.88], ["O", 0.8458, 0.2019, 0.9642], ["O", 0.5578, 0.0658, 0.8027], ["Ta", 0.2175, 0.171, 0.8818], ["O", 0.7467, 0.9889, 0.8075], ["O", 0.4172, 0.7804, 0.6974], ["Ta", 0.1572, 0.8655, 0.7703], ["O", 0.1197, 0.6045, 0.8373], ["Dy", 0.553, 0.8534, 0.93], ["O", 0.8135, 0.7634, 0.8968], ["Ta", 0.8363, 0.93, 0.8733], ["O", 0.7745, 0.0176, 0.9071], ["O", 0.8581, 0.3838, 0.8638], ["O", 0.0361, 0.0299, 0.8986], ["Ta", 0.2343, 0.6299, 0.8057], ["O", 0.4962, 0.1993, 0.6852], ["O", 0.1697, 0.8717, 0.6419], ["O", 0.4894, 0.4631, 0.6398], ["O", 0.9331, 0.9516, 0.8377], ["O", 0.8122, 0.1652, 0.641], ["Dy", 0.9957, 0.8155, 0.9338], ["O", 0.4626, 0.4813, 0.9648], ["O", 0.004, 0.0016, 0.9626], ["Ta", 0.8621, 0.9012, 0.7939], ["O", 0.6417, 0.8169, 0.6421], ["O", 0.1248, 0.5552, 0.7702], ["O", 0.7065, 0.044, 0.7523], ["O", 0.0032, 0.0073, 0.6405], ["Ta", 0.4918, 0.1617, 0.9354], ["Dy", 0.0627, 0.557, 0.8836], ["Ta", 0.7643, 0.9788, 0.7192], ["O", 0.515, 0.0224, 0.9636], ["O", 0.9778, 0.4843, 0.6416], ["O", 0.3506, 0.1256, 0.9041], ["O", 0.2453, 0.0384, 0.8561], ["O", 0.5973, 0.2578, 0.7653], ["O", 0.6844, 0.2184, 0.9165], ["O", 0.23, 0.2882, 0.852], ["Dy", 0.9928, 0.1647, 0.9346], ["O", 0.3781, 0.8547, 0.8532], ["Dy", 0.1513, 0.1615, 0.7348], ["O", 0.691, 0.7953, 0.6995], ["Dy", 0.8425, 0.7204, 0.7168], ["O", 0.2447, 0.0418, 0.7524], ["O", 0.6568, 0.0337, 0.6941], ["Ta", 0.5423, 0.3924, 0.7561], ["O", 0.0421, 0.7206, 0.7435], ["O", 0.4508, 0.7374, 0.812], ["O", 0.5582, 0.3675, 0.9191], ["O", 0.1607, 0.3324, 0.6397], ["Dy", 0.5062, 0.5642, 0.8241], ["Ta", 0.7259, 0.192, 0.778], ["O", 0.0175, 0.8525, 0.7956], ["O", 0.5065, 0.0143, 0.639], ["Ta", 0.6259, 0.1513, 0.6681], ["O", 0.8306, 0.6659, 0.9634], ["O", 0.1659, 0.3554, 0.9642], ["O", 0.5226, 0.6177, 0.9155], ["O", 0.7129, 0.7203, 0.8031], ["O", 0.6696, 0.3277, 0.6385], ["O", 0.7077, 0.5616, 0.748], ["O", 0.2501, 0.5721, 0.9092], ["O", 0.6777, 0.8509, 0.9642], ["O", 0.284, 0.8272, 0.7906], ["O", 0.2286, 0.2013, 0.686], ["Ta", 0.8405, 0.3888, 0.9395], ["Ta", 0.437, 0.3541, 0.6765], ["O", 0.9216, 0.1553, 0.8631], ["O", 0.4441, 0.9713, 0.9122], ["O", 0.1622, 0.8372, 0.963], ["O", 0.3501, 0.6617, 0.6414], ["O", 0.0319, 0.1181, 0.7807], ["Dy", 0.007, 0.3044, 0.6718], ["O", 0.6679, 0.3238, 0.9654], ["O", 0.8442, 0.8884, 0.7492], ["O", 0.6469, 0.8413, 0.8585]]}, "structure_after_r2scan": {"lattice_angstrom": [[9.228, 5.328, 0.0], [-9.228, 5.328, 0.0], [0.0, 0.0, 45.335]], "sites_fractional": [["Si", 0.9971, 0.4947, 0.6048], ["Si", 0.1675, 0.8366, 0.6057], ["Si", 0.9985, 0.9998, 0.6041], ["Si", 0.1655, 0.3309, 0.6046], ["Si", 0.3344, 0.6617, 0.6057], ["Si", 0.3333, 0.1668, 0.6033], ["Si", 0.4979, 0.4938, 0.6031], ["Si", 0.6601, 0.8262, 0.6067], ["Si", 0.4983, 0.9977, 0.603], ["Si", 0.6651, 0.3292, 0.6021], ["Si", 0.833, 0.6623, 0.6043], ["Si", 0.8273, 0.1626, 0.6046], ["C", 0.1662, 0.6658, 0.5932], ["C", 0.332, 0.9989, 0.5904], ["C", 0.1653, 0.1644, 0.5902], ["C", 0.3324, 0.4968, 0.5902], ["C", 0.4978, 0.8301, 0.5909], ["C", 0.4993, 0.33, 0.5894], ["C", 0.666, 0.6636, 0.5914], ["C", 0.8291, 0.9953, 0.5921], ["C", 0.6646, 0.1635, 0.5893], ["C", 0.8328, 0.4971, 0.5899], ["C", 0.9988, 0.832, 0.5914], ["C", 0.9973, 0.3295, 0.5908], ["Si", 0.1668, 0.6667, 0.5499], ["Si", 0.3328, 0.9996, 0.5488], ["Si", 0.1663, 0.1663, 0.5488], ["Si", 0.333, 0.4995, 0.549], ["Si", 0.4997, 0.8324, 0.5493], ["Si", 0.4996, 0.3325, 0.5483], ["Si", 0.6666, 0.6665, 0.5493], ["Si", 0.8322, 0.9988, 0.5496], ["Si", 0.6666, 0.1662, 0.5483], ["Si", 0.8333, 0.4994, 0.5487], ["Si", 0.9999, 0.8332, 0.5493], ["Si", 0.9993, 0.3325, 0.5492], ["C", 0.1667, 0.5, 0.5352], ["C", 0.3333, 0.8333, 0.5352], ["C", 0.1667, 1.0, 0.5352], ["C", 0.3333, 0.3333, 0.5352], ["C", 0.5, 0.6667, 0.5352], ["C", 0.5, 0.1667, 0.5352], ["C", 0.6667, 0.5, 0.5352], ["C", 0.8333, 0.8333, 0.5352], ["C", 0.6667, 1.0, 0.5352], ["C", 0.8333, 0.3333, 0.5352], ["C", 0.0, 0.6667, 0.5352], ["C", 0.0, 0.1667, 0.5352], ["Si", 0.1667, 0.5, 0.4934], ["Si", 0.3333, 0.8333, 0.4934], ["Si", 0.1667, 1.0, 0.4934], ["Si", 0.3333, 0.3333, 0.4934], ["Si", 0.5, 0.6667, 0.4934], ["Si", 0.5, 0.1667, 0.4934], ["Si", 0.6667, 0.5, 0.4934], ["Si", 0.8333, 0.8333, 0.4934], ["Si", 0.6667, 1.0, 0.4934], ["Si", 0.8333, 0.3333, 0.4934], ["Si", 0.0, 0.6667, 0.4934], ["Si", 0.0, 0.1667, 0.4934], ["C", 0.1667, 0.6667, 0.4795], ["C", 0.3333, 0.0, 0.4795], ["C", 0.1667, 0.1667, 0.4795], ["C", 0.3333, 0.5, 0.4795], ["C", 0.5, 0.8333, 0.4795], ["C", 0.5, 0.3333, 0.4795], ["C", 0.6667, 0.6667, 0.4795], ["C", 0.8333, 0.0, 0.4795], ["C", 0.6667, 0.1667, 0.4795], ["C", 0.8333, 0.5, 0.4795], ["C", 0.0, 0.8333, 0.4795], ["C", 0.0, 0.3333, 0.4795], ["Si", 0.1667, 0.6667, 0.4378], ["Si", 0.3333, 0.0, 0.4378], ["Si", 0.1667, 0.1667, 0.4378], ["Si", 0.3333, 0.5, 0.4378], ["Si", 0.5, 0.8333, 0.4378], ["Si", 0.5, 0.3333, 0.4378], ["Si", 0.6667, 0.6667, 0.4378], ["Si", 0.8333, 0.0, 0.4378], ["Si", 0.6667, 0.1667, 0.4378], ["Si", 0.8333, 0.5, 0.4378], ["Si", 0.0, 0.8333, 0.4378], ["Si", 0.0, 0.3333, 0.4378], ["C", 1.0, 0.5, 0.4241], ["C", 0.1667, 0.8333, 0.4241], ["C", 0.0, 0.0, 0.4241], ["C", 0.1667, 0.3333, 0.4241], ["C", 0.3333, 0.6667, 0.4241], ["C", 0.3333, 0.1667, 0.4241], ["C", 0.5, 0.5, 0.4241], ["C", 0.6667, 0.8333, 0.4241], ["C", 0.5, 1.0, 0.4241], ["C", 0.6667, 0.3333, 0.4241], ["C", 0.8333, 0.6667, 0.4241], ["C", 0.8333, 0.1667, 0.4241], ["Si", 1.0, 0.5, 0.3823], ["Si", 0.1667, 0.8333, 0.3823], ["Si", 0.0, 0.0, 0.3823], ["Si", 0.1667, 0.3333, 0.3823], ["Si", 0.3333, 0.6667, 0.3823], ["Si", 0.3333, 0.1667, 0.3823], ["Si", 0.5, 0.5, 0.3823], ["Si", 0.6667, 0.8333, 0.3823], ["Si", 0.5, 1.0, 0.3823], ["Si", 0.6667, 0.3333, 0.3823], ["Si", 0.8333, 0.6667, 0.3823], ["Si", 0.8333, 0.1667, 0.3823], ["C", 0.1667, 0.6667, 0.3684], ["C", 0.3333, 0.0, 0.3684], ["C", 0.1667, 0.1667, 0.3684], ["C", 0.3333, 0.5, 0.3684], ["C", 0.5, 0.8333, 0.3684], ["C", 0.5, 0.3333, 0.3684], ["C", 0.6667, 0.6667, 0.3684], ["C", 0.8333, 0.0, 0.3684], ["C", 0.6667, 0.1667, 0.3684], ["C", 0.8333, 0.5, 0.3684], ["C", 0.0, 0.8333, 0.3684], ["C", 0.0, 0.3333, 0.3684], ["H", 0.1667, 0.6667, 0.3448], ["H", 0.3333, 0.0, 0.3448], ["H", 0.1667, 0.1667, 0.3448], ["H", 0.3333, 0.5, 0.3448], ["H", 0.5, 0.8333, 0.3448], ["H", 0.5, 0.3333, 0.3448], ["H", 0.6667, 0.6667, 0.3448], ["H", 0.8333, 0.0, 0.3448], ["H", 0.6667, 0.1667, 0.3448], ["H", 0.8333, 0.5, 0.3448], ["H", 0.0, 0.8333, 0.3448], ["H", 0.0, 0.3333, 0.3448], ["Si", 0.0023, 0.5043, 0.002], ["Si", 0.1672, 0.8353, 0.9986], ["Si", 0.0011, 0.0004, 0.9992], ["Si", 0.1681, 0.3395, 0.001], ["Si", 0.3382, 0.6686, 0.9994], ["Si", 0.3378, 0.1679, 0.0002], ["Si", 0.496, 0.4997, 0.0001], ["Si", 0.6702, 0.8378, 0.9995], ["Si", 0.5027, 0.0041, 0.0002], ["Si", 0.6671, 0.3341, 0.0023], ["Si", 0.8309, 0.6681, 0.9991], ["Si", 0.8352, 0.1734, 0.0003], ["C", 0.1709, 0.6702, 0.013], ["C", 0.3342, 0.0007, 0.0137], ["C", 0.1693, 0.1696, 0.0123], ["C", 0.3333, 0.5026, 0.0148], ["C", 0.5019, 0.8367, 0.0132], ["C", 0.5012, 0.3355, 0.0141], ["C", 0.6649, 0.6675, 0.0132], ["C", 0.837, 0.0054, 0.0132], ["C", 0.668, 0.1683, 0.0147], ["C", 0.8335, 0.5025, 0.0142], ["C", 0.9998, 0.8343, 0.0134], ["C", 0.0015, 0.3368, 0.0147], ["Si", 0.1679, 0.6675, 0.0552], ["Si", 0.3332, 0.9997, 0.0553], ["Si", 0.1671, 0.1669, 0.055], ["Si", 0.3332, 0.5007, 0.0559], ["Si", 0.4999, 0.8337, 0.0552], ["Si", 0.5001, 0.3337, 0.0557], ["Si", 0.6662, 0.6668, 0.0551], ["Si", 0.834, 0.0009, 0.0551], ["Si", 0.6668, 0.1664, 0.056], ["Si", 0.8331, 0.5006, 0.0558], ["Si", 0.9997, 0.8334, 0.055], ["Si", 0.0002, 0.3337, 0.056], ["C", 0.1667, 0.5, 0.0693], ["C", 0.3333, 0.8333, 0.0693], ["C", 0.1667, 1.0, 0.0693], ["C", 0.3333, 0.3333, 0.0693], ["C", 0.5, 0.6667, 0.0693], ["C", 0.5, 0.1667, 0.0693], ["C", 0.6667, 0.5, 0.0693], ["C", 0.8333, 0.8333, 0.0693], ["C", 0.6667, 1.0, 0.0693], ["C", 0.8333, 0.3333, 0.0693], ["C", 0.0, 0.6667, 0.0693], ["C", 0.0, 0.1667, 0.0693], ["Si", 0.1667, 0.5, 0.1111], ["Si", 0.3333, 0.8333, 0.1111], ["Si", 0.1667, 1.0, 0.1111], ["Si", 0.3333, 0.3333, 0.1111], ["Si", 0.5, 0.6667, 0.1111], ["Si", 0.5, 0.1667, 0.1111], ["Si", 0.6667, 0.5, 0.1111], ["Si", 0.8333, 0.8333, 0.1111], ["Si", 0.6667, 1.0, 0.1111], ["Si", 0.8333, 0.3333, 0.1111], ["Si", 0.0, 0.6667, 0.1111], ["Si", 0.0, 0.1667, 0.1111], ["C", 0.1667, 0.6667, 0.125], ["C", 0.3333, 0.0, 0.125], ["C", 0.1667, 0.1667, 0.125], ["C", 0.3333, 0.5, 0.125], ["C", 0.5, 0.8333, 0.125], ["C", 0.5, 0.3333, 0.125], ["C", 0.6667, 0.6667, 0.125], ["C", 0.8333, 0.0, 0.125], ["C", 0.6667, 0.1667, 0.125], ["C", 0.8333, 0.5, 0.125], ["C", 0.0, 0.8333, 0.125], ["C", 0.0, 0.3333, 0.125], ["Si", 0.1667, 0.6667, 0.1666], ["Si", 0.3333, 0.0, 0.1666], ["Si", 0.1667, 0.1667, 0.1666], ["Si", 0.3333, 0.5, 0.1666], ["Si", 0.5, 0.8333, 0.1666], ["Si", 0.5, 0.3333, 0.1666], ["Si", 0.6667, 0.6667, 0.1666], ["Si", 0.8333, 0.0, 0.1666], ["Si", 0.6667, 0.1667, 0.1666], ["Si", 0.8333, 0.5, 0.1666], ["Si", 0.0, 0.8333, 0.1666], ["Si", 0.0, 0.3333, 0.1666], ["C", 1.0, 0.5, 0.1804], ["C", 0.1667, 0.8333, 0.1804], ["C", 0.0, 0.0, 0.1804], ["C", 0.1667, 0.3333, 0.1804], ["C", 0.3333, 0.6667, 0.1804], ["C", 0.3333, 0.1667, 0.1804], ["C", 0.5, 0.5, 0.1804], ["C", 0.6667, 0.8333, 0.1804], ["C", 0.5, 1.0, 0.1804], ["C", 0.6667, 0.3333, 0.1804], ["C", 0.8333, 0.6667, 0.1804], ["C", 0.8333, 0.1667, 0.1804], ["Si", 1.0, 0.5, 0.2222], ["Si", 0.1667, 0.8333, 0.2222], ["Si", 0.0, 0.0, 0.2222], ["Si", 0.1667, 0.3333, 0.2222], ["Si", 0.3333, 0.6667, 0.2222], ["Si", 0.3333, 0.1667, 0.2222], ["Si", 0.5, 0.5, 0.2222], ["Si", 0.6667, 0.8333, 0.2222], ["Si", 0.5, 1.0, 0.2222], ["Si", 0.6667, 0.3333, 0.2222], ["Si", 0.8333, 0.6667, 0.2222], ["Si", 0.8333, 0.1667, 0.2222], ["C", 0.1667, 0.6667, 0.2361], ["C", 0.3333, 0.0, 0.2361], ["C", 0.1667, 0.1667, 0.2361], ["C", 0.3333, 0.5, 0.2361], ["C", 0.5, 0.8333, 0.2361], ["C", 0.5, 0.3333, 0.2361], ["C", 0.6667, 0.6667, 0.2361], ["C", 0.8333, 0.0, 0.2361], ["C", 0.6667, 0.1667, 0.2361], ["C", 0.8333, 0.5, 0.2361], ["C", 0.0, 0.8333, 0.2361], ["C", 0.0, 0.3333, 0.2361], ["H", 0.1667, 0.6667, 0.2597], ["H", 0.3333, 0.0, 0.2597], ["H", 0.1667, 0.1667, 0.2597], ["H", 0.3333, 0.5, 0.2597], ["H", 0.5, 0.8333, 0.2597], ["H", 0.5, 0.3333, 0.2597], ["H", 0.6667, 0.6667, 0.2597], ["H", 0.8333, 0.0, 0.2597], ["H", 0.6667, 0.1667, 0.2597], ["H", 0.8333, 0.5, 0.2597], ["H", 0.0, 0.8333, 0.2597], ["H", 0.0, 0.3333, 0.2597], ["O", 0.6556, 0.4749, 0.6848], ["O", 0.354, 0.6612, 0.9628], ["O", 0.8491, 0.309, 0.7472], ["Ta", 0.486, 0.6765, 0.672], ["O", 0.5076, 0.3706, 0.8032], ["O", 0.8409, 0.6445, 0.6403], ["O", 0.0425, 0.9045, 0.6981], ["O", 0.3616, 0.1651, 0.964], ["O", 0.0966, 0.437, 0.7087], ["O", 0.6009, 0.512, 0.8671], ["O", 0.9536, 0.3392, 0.9123], ["Ta", 0.9965, 0.4815, 0.7348], ["O", 0.9355, 0.5758, 0.7001], ["O", 0.9399, 0.1033, 0.707], ["Ta", 0.3023, 0.9299, 0.8806], ["O", 0.2754, 0.4406, 0.8027], ["Dy", 0.0482, 0.2432, 0.8184], ["Ta", 0.3256, 0.4914, 0.9363], ["O", 0.3346, 0.1752, 0.6399], ["O", 0.3359, 0.2835, 0.7471], ["O", 0.8043, 0.3113, 0.6837], ["O", 0.4122, 0.4815, 0.6904], ["Ta", 0.548, 0.9145, 0.8301], ["O", 0.8486, 0.5338, 0.9149], ["Ta", 0.1474, 0.0041, 0.6659], ["Ta", 0.8265, 0.4914, 0.6657], ["O", 0.127, 0.7806, 0.8946], ["O", 0.2378, 0.3037, 0.9143], ["O", 0.8574, 0.2582, 0.8036], ["Ta", 0.6537, 0.5501, 0.9049], ["O", 0.9892, 0.5003, 0.9655], ["O", 0.6085, 0.0762, 0.8594], ["Ta", 0.7791, 0.2026, 0.8792], ["O", 0.8456, 0.201, 0.9641], ["O", 0.5366, 0.0412, 0.8034], ["Ta", 0.2162, 0.1712, 0.8817], ["O", 0.7247, 0.9708, 0.8062], ["O", 0.4264, 0.7577, 0.697], ["Ta", 0.1222, 0.8139, 0.7743], ["O", 0.1211, 0.5241, 0.8369], ["Dy", 0.5488, 0.8508, 0.9305], ["O", 0.8105, 0.7641, 0.8979], ["Ta", 0.8317, 0.9284, 0.8744], ["O", 0.7717, 0.0184, 0.9072], ["O", 0.8469, 0.3812, 0.864], ["O", 0.0338, 0.0319, 0.8982], ["Ta", 0.2363, 0.5926, 0.8039], ["O", 0.5004, 0.1935, 0.686], ["O", 0.1729, 0.8691, 0.6419], ["O", 0.4945, 0.4745, 0.639], ["O", 0.9188, 0.9465, 0.8377], ["O", 0.8091, 0.1606, 0.6406], ["Dy", 0.9949, 0.8144, 0.9345], ["O", 0.4627, 0.48, 0.965], ["O", 0.0033, 0.001, 0.9625], ["Ta", 0.8512, 0.8896, 0.7942], ["O", 0.6391, 0.8061, 0.6422], ["O", 0.1211, 0.5261, 0.7686], ["O", 0.6862, 0.0022, 0.7512], ["O", 0.0088, 0.0089, 0.6413], ["Ta", 0.488, 0.1578, 0.9356], ["Dy", 0.0641, 0.5478, 0.8825], ["Ta", 0.7561, 0.9549, 0.7175], ["O", 0.5138, 0.019, 0.9636], ["O", 0.9782, 0.4792, 0.6412], ["O", 0.3465, 0.1227, 0.9042], ["O", 0.2399, 0.0346, 0.8564], ["O", 0.5861, 0.2148, 0.7608], ["O", 0.6797, 0.2141, 0.9163], ["O", 0.2276, 0.2911, 0.8525], ["Dy", 0.9929, 0.1646, 0.9346], ["O", 0.3605, 0.8361, 0.8546], ["Dy", 0.1239, 0.1091, 0.7365], ["O", 0.6873, 0.7715, 0.6989], ["Dy", 0.8102, 0.677, 0.7207], ["O", 0.2101, 0.9762, 0.7525], ["O", 0.6569, 0.0215, 0.693], ["Ta", 0.514, 0.3428, 0.7636], ["O", 0.9876, 0.6625, 0.7502], ["O", 0.4431, 0.7151, 0.8146], ["O", 0.5522, 0.3631, 0.9202], ["O", 0.1623, 0.3272, 0.64], ["Dy", 0.5087, 0.5423, 0.8253], ["Ta", 0.709, 0.1503, 0.778], ["O", 0.9998, 0.8325, 0.7996], ["O", 0.5053, 0.0118, 0.6389], ["Ta", 0.6288, 0.1441, 0.6681], ["O", 0.8282, 0.6664, 0.9634], ["O", 0.1644, 0.3534, 0.9643], ["O", 0.5198, 0.6168, 0.9162], ["O", 0.701, 0.7065, 0.8024], ["O", 0.6652, 0.3249, 0.6389], ["O", 0.6501, 0.5175, 0.7481], ["O", 0.2469, 0.5679, 0.9096], ["O", 0.6767, 0.85, 0.9642], ["O", 0.2548, 0.7852, 0.7953], ["O", 0.2444, 0.1854, 0.689], ["Ta", 0.8401, 0.3835, 0.9397], ["Ta", 0.4445, 0.3416, 0.6722], ["O", 0.9133, 0.1524, 0.8625], ["O", 0.4351, 0.9656, 0.9129], ["O", 0.1623, 0.8359, 0.9631], ["O", 0.3473, 0.6506, 0.6413], ["O", 0.0135, 0.0976, 0.7823], ["Dy", 0.0027, 0.2862, 0.6718], ["O", 0.6671, 0.3213, 0.9652], ["O", 0.8463, 0.8718, 0.749], ["O", 0.6411, 0.8398, 0.8598]]}, "definitions": "The barrier for holes is the channel's valence edge less the insulator's, and that for electrons is the insulator's conduction edge less the channel's. By our own rule, the glass's valence edge passes over one filled level for every 20 anions, which in oxides usually puts it 0.2 to 0.7 eV under the highest, and with nitrogen can put it further. Its conduction edge passes over up to as many empty levels that are spread over fewer than ten atoms.", "run_times": ["r²SCAN and HSE06 on the channel's crystal in our DFT code (8 atoms): 8 s on 16 vCPUs (Intel Xeon).", "melt, quench and vibrations of the glass with PET-MAD, 6 runs (96 atoms): 2,187 to 2,338 s each on 4 vCPUs (AMD EPYC).", "r²SCAN relaxation of the glass in our DFT code, 6 runs (96 atoms): 128 to 1,449 s each on 16 vCPUs (AMD EPYC, Intel Xeon).", "levels of the glass in our DFT code, once with HSE06 and twice with dielectric-dependent PBE0, 6 runs (96 atoms): 197 to 603 s each on 16 vCPUs (AMD EPYC, Intel Xeon).", "melt and quench of the insulator on the channel with PET-MAD, 10 runs (276 atoms): 785 to 4,200 s each on 16 vCPUs (AMD EPYC, Intel Xeon).", "r²SCAN relaxation of the stack in our DFT code, 10 runs (372 atoms): 225 to 740 s each on 16 vCPUs (Intel Xeon)."]}